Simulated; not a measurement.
{"formula": "Ta4Rh3", "space_group": "P6/mmm", "property": "electric field gradients and quadrupole couplings", "method": {"name": "r²SCAN", "program": "dft", "known_error": "In our tests on 74 crystals, 83 quadrupole couplings of various elements lay typically 10% from the measured ones, and within 25% four times in five, though small ones can be far off."}, "notes": ["The gradients are for atoms at rest. Vzz is the tensor's principal value of largest size. A coupling is the size of eQVzz/h, for the isotope's tabulated quadrupole moment Q (Stone, IAEA, INDC(NDS)-0833, 2021). A site's number counts its element's sites in the structure's order.", "Spin–orbit coupling is left out, which can move the gradients at and beside Ta. In our tests it moved some heavy elements' by next to nothing, and Bi's in Bi₂Se₃ by over half."], "caution": "Some of these results are doubtful; see the notes after them.", "values": {"sites": {"Ta1": {"Vzz_1e21_V_per_m2": 3.57, "asymmetry": 0.0, "Vzz_axis": "along c", "isotope": "181Ta", "quadrupole_coupling_size_MHz": 273, "highest_NQR_line_MHz": 58.6}, "Ta2": {"Vzz_1e21_V_per_m2": 27.3, "asymmetry": 0.0, "Vzz_axis": "along c (towards a neighbouring Ta)", "isotope": "181Ta", "quadrupole_coupling_size_MHz": 2095, "highest_NQR_line_MHz": 449}, "Rh": {"Vzz_1e21_V_per_m2": 2.92, "asymmetry": 0.51}}}, "structure": {"cell": {"a": 5.14, "c": 4.943}, "sites": [["Ta", "2c", "1/3", "2/3", 0], ["Ta", "2e", 0, 0, 0.248], ["Rh", "3g", 0.5, 0, 0.5]], "relaxed_in": "r²SCAN", "starting_structure": "a calculated one from the Alexandria database"}, "ground_state": {"method": "r²SCAN", "program": "dft", "energy_above_hull_meV_per_atom": 66, "magnetic_order": "none"}, "notes_on_the_results": {"notes": ["By Löwdin's projections, Ta1's d orbitals hold 3.92 electrons, and dxy + dx²−y² − (dxz + dyz)/2 − dz² is +0.17, with z along the axis of Vzz; Ta2's d orbitals hold 4.12 electrons, and dxy + dx²−y² − (dxz + dyz)/2 − dz² is −0.37, with z along the axis of Vzz. These counts move charge from anions to cations, so they compare only between sites with like neighbours, and to about 0.03 electron. A positive imbalance makes Vzz more positive, but uneven p orbitals, which aren't counted, often outweigh it.", "At Rh, a coarser mesh of k-points may change the gradient by up to a quarter, or by 0.04 × 10²¹ V/m² where it is small."]}, "run_times": {"this_property": ["r²SCAN single point with electric field gradients (7 atoms, 4,352 k-points): 8 s on 16 vCPUs (AMD EPYC).", "r²SCAN single point with electric field gradients (7 atoms, 1,911 k-points): 12 s on 4 vCPUs (AMD EPYC).", "r²SCAN single point (7 atoms, 10×10×10 k-mesh): 16 s on 4 vCPUs (AMD EPYC).", "Together these used 4.0 vCPU-minutes."]}}